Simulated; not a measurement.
{"material": "amorphous Zn₅₅Al₂₆In₁₃Si₆ oxide", "nominal_atomic_percent": {"Al": 11.53, "In": 5.76, "O": 55.65, "Si": 2.66, "Zn": 24.39}, "how_its_cells_were_made": "The learned potential PET-MAD-S 1.6 cooled 6 melts of about 102 atoms (starting temperature 3000 to 3400 K) at 66 to 76 K/ps, with its pressure corrected to DFT's, to 45% of their starting temperature, and then to 300 K in a few ps. VASP, in r²SCAN+rVV10 without spin, then relaxed each glass's atoms and volume at 0 K. Springs kept the hot anions from pairing. So fast a quench leaves more disorder than a real glass has, and the composition may really crystallise or unmix.", "cell": "Number 5 of 6. One cell's values scatter about the glass's.", "atoms_in_the_cell": {"Al": 12, "In": 6, "O": 56, "Si": 2, "Zn": 25}, "structure": {"method": "A learned potential's quench, last relaxed in r²SCAN+rVV10 by our DFT code.", "cubic_cell_side_angstrom": 10.737, "positions_angstrom": {"Al": [[0.07, 3.47, 6.43], [7.98, 9.45, 8.11], [7.44, 3.26, 1.36], [4.41, 2.88, 7.26], [0.43, 9.05, 8.04], [2.37, 6.88, 0.59], [9.65, 0.04, 1.89], [8.28, 5.72, 1.0], [3.86, 7.65, 9.06], [2.01, 0.79, 6.21], [5.31, 8.9, 6.83], [10.15, 7.63, 2.35]], "In": [[1.68, 5.58, 7.8], [9.05, 5.1, 4.1], [6.24, 0.61, 2.32], [6.94, 1.35, 7.18], [3.61, 9.88, 1.21], [8.72, 3.85, 9.01]], "O": [[2.92, 8.65, 2.83], [10.45, 6.59, 3.79], [1.08, 8.55, 4.94], [1.52, 0.93, 9.46], [3.21, 6.21, 4.59], [3.62, 4.43, 7.23], [9.63, 9.81, 7.62], [5.7, 7.18, 6.57], [5.68, 7.2, 3.28], [8.37, 7.93, 5.3], [4.21, 0.78, 2.42], [4.18, 9.34, 5.62], [0.8, 6.94, 1.43], [7.74, 7.93, 8.83], [8.33, 0.76, 5.52], [10.33, 9.34, 2.63], [6.18, 2.09, 0.57], [2.15, 0.65, 4.5], [7.08, 5.06, 4.53], [8.6, 2.83, 0.06], [0.1, 7.33, 7.54], [0.74, 9.18, 9.74], [1.88, 5.97, 9.85], [3.22, 8.22, 10.6], [2.97, 7.25, 7.56], [9.24, 5.69, 10.25], [0.62, 1.81, 6.54], [7.98, 10.7, 1.44], [8.99, 4.43, 2.08], [9.55, 3.47, 5.22], [6.73, 4.87, 0.86], [1.67, 10.58, 1.17], [4.62, 9.17, 8.46], [3.96, 3.36, 10.68], [0.1, 3.95, 8.22], [1.72, 3.38, 2.96], [5.03, 6.4, 9.38], [4.23, 3.76, 3.73], [7.17, 2.49, 2.99], [5.44, 2.48, 8.71], [10.14, 0.39, 0.2], [3.33, 1.49, 7.15], [0.86, 3.59, 0.41], [1.14, 4.75, 5.94], [10.04, 1.44, 2.84], [7.29, 0.02, 9.1], [1.72, 10.03, 7.24], [6.44, 9.72, 3.64], [8.5, 7.28, 1.78], [8.04, 5.31, 7.78], [3.46, 5.72, 1.39], [6.77, 9.85, 6.83], [5.64, 9.38, 1.0], [5.7, 2.56, 6.09], [4.3, 0.62, 10.17], [8.71, 2.06, 7.98]], "Si": [[0.87, 10.6, 10.51], [4.95, 2.14, 10.25]], "Zn": [[5.82, 9.86, 9.94], [4.52, 5.68, 3.12], [7.79, 9.73, 5.0], [2.54, 8.55, 6.12], [3.11, 1.96, 3.4], [9.23, 6.74, 8.48], [4.62, 8.8, 3.83], [2.65, 3.85, 1.31], [10.71, 2.99, 2.02], [4.16, 6.02, 6.3], [6.87, 8.38, 2.15], [8.3, 0.97, 10.41], [0.91, 2.69, 9.46], [0.29, 5.4, 0.09], [6.02, 3.45, 4.4], [1.82, 7.19, 3.7], [6.78, 6.9, 4.9], [9.78, 0.85, 6.86], [2.39, 4.39, 4.5], [1.41, 9.96, 3.43], [10.21, 7.72, 5.54], [8.78, 2.01, 4.16], [6.56, 6.4, 8.23], [4.93, 5.16, 0.08], [3.19, 0.16, 8.59]]}}, "density": {"method": "The volume that VASP's r²SCAN+rVV10 gave after the learned potential's quench.", "known_error": "It was 4% from the measured density (root mean square) in 45 oxide glasses and dense films.", "g_per_cm3": 4.83}, "thermal_conductivity": {"method": "Calculated by the harmonic theory of Allen and Feldman, in r²SCAN+rVV10 without spin, by our plane-wave PAW DFT code. That relaxed the cell's atoms again at its volume, to 0.003 eV/Å, and found its force constants by perturbation theory, at 500 eV and Γ. They were interpolated to 4×4×4 wavevectors, with the long-ranged forces of the Born charges. A mode's diffusivity sums its couplings to the others by the heat flux, and we gave that sum's delta function a Gaussian's standard deviation of 1.1 meV, which is four spacings of the lower half of the modes. The modes have Bose–Einstein statistics, and the structure is frozen at every temperature. Anharmonicity, the long free paths of sound waves, any electrons' heat and a film's interfaces are left out.", "known_error": "It usually reads low, and it failed its check on films. For about 55 bulk oxide glasses at room temperature, it gave a median 0.8 of the measured value, and 0.65 to 1.1 for eight in ten. About a quarter of those were measured as diffusivities, which we multiplied by our own heat capacities. For 19 oxide and nitride films the median was 0.8 too, but that range was 0.5 to 1.6, and it predicted the changes between one laboratory's films no better than assuming none. In–Zn and In–Ga–Zn oxides read 0.45 to 0.75, and no oxide of Hf or Zr could be checked. Other temperatures are nearly unchecked, and the cold values can be much lower still, as Si₃N₄'s was at 100 K.", "at_300_k_w_per_m_k": 0.71, "along_x_y_and_z_at_300_k_w_per_m_k": [0.75, 0.718, 0.662], "by_temperature_w_per_m_k": {"100 K": 0.406, "150 K": 0.528, "200 K": 0.611, "250 K": 0.669, "300 K": 0.71, "400 K": 0.761, "500 K": 0.789, "600 K": 0.807}}, "dielectric_response": {"method": "Perturbation theory in r²SCAN+rVV10 by our DFT code, on a shifted 2×2×2 mesh, with the ions' part from the harmonic modes at Γ. One soft mode can dominate that part in a cell.", "known_error": "These weren't themselves checked against measurements. In 356 oxide cells both constants were a median 2% above those of a method in VASP, whose static constant erred by about 25% against measured oxides. That one was 1.6 to 1.8 times too high for five of nine films with much La or Zr, and only 0.4 to 0.6 of the four highest measured constants, those of Nb₂O₅, SrTa₂O₆, LaLuO₃ and a bismuth borate.", "electronic_dielectric_constant": 3.56, "static_dielectric_constant": 10.7, "mean_born_charges_e": {"Al": 2.71, "In": 3.11, "O": -1.95, "Si": 3.21, "Zn": 2.07}}, "run_times": ["r²SCAN+rVV10 relaxation, perturbation theory with a field and Allen–Feldman sums in our DFT code (101 atoms): 532 s on 16 vCPUs (AMD EPYC)."]}